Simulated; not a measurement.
{"formula": "La4GaTe3", "space_group": "P2/c", "property": "orbital make-up of the electronic states", "method": {"name": "r²SCAN+rVV10, with Löwdin's projections of the states", "program": "our DFT code", "known_error": "In our tests on 61 crystals, our DFT code and VASP agreed within 0.05 eV on a centre and 1 point on a share nine times in ten, but another choice of orbitals often changes a share by 10 to 60% of itself, and typically moves a centre by 0.1 eV, or by 0.3 for an early metal's d and 0.7 for a metal's p."}, "notes": ["Our DFT code projects the states on free atoms' orbitals, made orthogonal by Löwdin's method, and our own script averages over energy, so counts and shares are approximate.", "A shell's centre is the mean energy of the middle 80% of its filled states, over all its element's atoms, and its marks are the means around their 10% and 90% points. Its count includes its share of the bonds, so a formally empty shell has one too.", "Energies are from the Fermi level, and states are counted down to −12 eV, or −17 for La 5d, Ga 4s, Ga 4p, Te 5s and Te 5p. A shell may have gaps between its marks, so its centre is a mean and needn't be a level. Weight in a distant band can pull a mark far out, and the centre too.", "Densities of states are of both spins, and are converged to about 5%, except beside narrow peaks and in dips. Those at the Fermi level are averaged over about 0.1 eV, so beside a steep edge they take in its tail.", "The rest of the states lies in shells that aren't named, such as most elements' outer s, or in no orbital, as between the atoms. Most metals' empty p shells aren't projected on, so their neighbours' counts and shares take in part of that weight.", "The d shell of La is wide enough to take in part of the neighbours' states, so its weight in the filled states and at the Fermi level can be too high.", "The f shell of La is empty in the free atom, so its count is mixed in from other states, and its weight in the filled states and at the Fermi level depends much on the projection.", "These states are calculated without spin–orbit coupling, which would split Te 5p."], "structure": {"cell": {"a": 7.922, "b": 9.12, "c": 7.851, "beta": 109.46}, "sites": [["La", "4g", 0.2334, 0.1162, 0.0009], ["La", "4g", 0.2392, 0.3618, 0.4878], ["Ga", "2e", 0, 0.1277, 0.25], ["Te", "2e", 0, 0.6234, 0.25], ["Te", "2f", 0.5, 0.3779, 0.25], ["Te", "2f", 0.5, 0.8741, 0.25]], "relaxed_in": "r²SCAN+rVV10", "starting_structure": "a calculated one from the Alexandria database"}, "values": {"filled_shells": {"La 5d": {"electrons_per_atom": 2.1, "centre_eV": -2.47, "lower_mark_eV": null, "upper_mark_eV": -0.4}, "La 4f": {"electrons_per_atom": 0.1, "centre_eV": -2.02, "lower_mark_eV": -4.4, "upper_mark_eV": -0.2}, "Ga 4s": {"electrons_per_atom": 1.2, "centre_eV": -5.5, "lower_mark_eV": -5.7, "upper_mark_eV": -4.3}, "Ga 4p": {"electrons_per_atom": 2.3, "centre_eV": -0.77, "lower_mark_eV": -1.7, "upper_mark_eV": -0.4}, "Te 5s": {"electrons_per_atom": 1.6, "centre_eV": -11.94, "lower_mark_eV": -12.2, "upper_mark_eV": -11.7}, "Te 5p": {"electrons_per_atom": 4.4, "centre_eV": -3.66, "lower_mark_eV": -4.5, "upper_mark_eV": -3.0}}, "states_at_the_fermi_level_per_eV_per_atom": 0.38, "mean_states_per_eV_per_atom_in_ranges_from_the_fermi_level": {"−1.5 to 0 eV": 0.58, "−0.3 to 0 eV": 0.31, "0 to 0.3 eV": 0.44, "0 to 1.5 eV": 1.03}, "shares_at_the_fermi_level_percent": {"La 5d": 68, "La 4f": 11, "Ga 4p": 11, "Te 5p": 6, "the rest": 4}, "states_at_the_fermi_level_per_eV_per_atom_of_its_element": {"La 5d": 0.52, "La 4f": 0.081, "Ga 4s": 0.002, "Ga 4p": 0.32, "Te 5s": 0.002, "Te 5p": 0.057}}, "ground_state": {"method": "r²SCAN+rVV10", "program": "our DFT code", "energy_above_hull_meV_per_atom": 10, "magnetic_order": "none"}, "notes_on_the_results": {"notes": ["Part of La 5d lies far down, among the s bands, which pull its lower mark down to −7.2 eV, so that isn't given as a value.", "Within 1.5 eV of the Fermi level the density of states, per eV and atom and averaged over about 0.1 eV, is highest (4.56) at the upper end of that range. Unaveraged, it is under 0.002, as in a gap or a very light band, from about −2.64 to −1.14 eV."]}, "run_times": {"this_property": ["Our DFT code, r²SCAN+rVV10 single point with density of states (16 atoms, 100 k-points, 648-point k-mesh for the density of states): 2.1 min on 16 vCPUs (AMD EPYC)."]}}